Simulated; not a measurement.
{"formula": "TiCrAs2", "space_group": "P-3m1", "property": "plasma frequency and Fermi velocity", "method": {"name": "r²SCAN", "program": "The DFT code and BoltzTraP2 26.3.1", "known_error": "In our tests on 28 metals, its plasma frequencies missed the measured ones by 13% in the median and were mostly too high, most of all in the magnets Fe and FeSn, at 1.7 and 2.6 times the measured."}, "notes": ["BoltzTraP2 interpolated the bands from 1525 irreducible k-points. The sums over the Fermi surface are at 300 K, without spin–orbit coupling, averaged over magnetic domains. The plasma frequency is Drude's, unscreened. All electrons are taken to have one mean free path λ, which isn't calculated. Correlations that make electrons heavier are left out.", "These are the figures of the magnetic order that is given, and can change much with that order.", "The remaining notes are on the crystal's structure and ground state.", "A non-collinear magnetic order, of which none was calculated, may be lower.", "r²SCAN can give a metal moments that are too large, or that the real one lacks, and can choose the wrong order."], "caution": "The crystal's structure or ground state is in some doubt; see the notes after the results.", "values": {"plasma_frequency_eV": 1.8, "rms_fermi_velocity_1e5_m_per_s": 2.45, "resistivity_times_mean_free_path_1e-16_ohm_m2": 40.5, "lowest_plasma_frequency_eV": 1.75, "highest_plasma_frequency_eV": 1.89, "resistivity_times_mean_free_path_along_best_axis_1e-16_ohm_m2": 35.0, "resistivity_times_mean_free_path_along_worst_axis_1e-16_ohm_m2": 43.8}, "structure": {"cell": {"a": 3.619, "c": 6.014}, "sites": [["Ti", "1a", 0, 0, 0], ["Cr", "1b", 0, 0, 0.5], ["As", "2d", "1/3", "2/3", 0.2593]], "relaxed_in": "r²SCAN", "starting_structure": "a calculated one from the Materials Project"}, "ground_state": {"method": "r²SCAN", "program": "dft", "energy_above_hull_meV_per_atom": 0, "magnetic_order": "antiferromagnetic"}, "notes_on_the_results": {"notes": ["The plasma frequency is 1.75 eV in the ab plane and 1.89 along c, with a root mean square of 1.80. On their own k-mesh, these sums have 0.35 states per eV and atom at the Fermi level.", "The resistivity times λ is 43.8 × 10⁻¹⁶ Ω m² in the ab plane and 35.0 along c, with a harmonic mean of 40.5.", "The remaining notes are on the crystal's structure and ground state.", "In its magnetic order, a distortion strains the crystal by up to 0.7% and shifts atoms by up to 0.10 Å, which is averaged out in the structure that is given."]}, "run_times": {"this_property": ["r²SCAN single point with band energies, 9 runs (16 atoms, 1,152 k-points, spin-polarised): from 71 s to 2.5 min (both of those: bands at 320 k-points) on 16 vCPUs (AMD EPYC), summing to 17 min.", "BoltzTraP2, band interpolation and Boltzmann transport, 4 runs (16 atoms, 14 bands): from 4 s (82 irreducible k-points) to 13 s (1,525 irreducible k-points) on 4 vCPUs (Intel Xeon), summing to 26 s.", "Together these used 4.5 vCPU-hours."]}}